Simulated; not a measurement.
{"formula": "Rb2BaZn2S4", "space_group": "C2/m", "property": "effective masses", "method": {"name": "r²SCAN+rVV10 without spin–orbit coupling or phonons, as the bare bands' conductivity masses, averaged over each edge's carriers at 300 K", "program": "The DFT code and BoltzTraP2 26.3.1", "known_error": "In our tests against HSE06 with spin–orbit coupling, r²SCAN's mean masses were 8% off for the electrons of 12 semiconductors and 13% off for the holes of nine, which were mostly too light."}, "notes": ["A carrier's mass is the harmonic mean over directions.", "The distance to the next band is the least at one k-point, among the states within 0.1 eV of the edge.", "Coordinates of k are in the reciprocal axes of the conventional cell.", "The remaining notes are on the crystal's structure and ground state.", "The gap in r²SCAN+rVV10 is typically 20 to 30% too narrow, by our tests."], "values": {"electron_mass_mₑ": 0.33, "electron_masses_by_direction_mₑ": {"along b": 0.29, "at 20° from a": 0.32, "at 20° from the normal to the ab plane": 0.41}, "electron_density_of_states_mass_mₑ": 0.32, "effective_density_of_conduction_states_at_300_K_per_cm3": 4.6e+18, "conduction_bottom_at": "Γ", "distance_to_the_next_conduction_band_eV": 0.59, "hole_mass_mₑ": 1.3, "hole_masses_by_direction_mₑ": {"along b": 0.49, "normal to the ab plane": 7.6, "along a": 15}, "hole_density_of_states_mass_mₑ": 3.0, "effective_density_of_valence_states_at_300_K_per_cm3": 1.3e+20, "valence_top_at": "zone-boundary point k = (1, 0, −0.5)", "distance_to_the_next_valence_band_eV": 0.12}, "structure": {"cell": {"a": 16.341, "b": 4.109, "c": 8.309, "beta": 115.06}, "sites": [["Rb", "4i", 0.1234, 0, 0.5586], ["Ba", "2a", 0, 0, 0], ["Zn", "4i", 0.3271, 0, 0.0357], ["S", "4i", 0.2137, 0, 0.1464], ["S", "4i", 0.4715, 0, 0.2473]], "relaxed_in": "r²SCAN+rVV10", "starting_structure": "a calculated one from the Alexandria database"}, "ground_state": {"method": "r²SCAN+rVV10", "program": "dft", "energy_above_hull_meV_per_atom": 45, "magnetic_order": "none"}, "run_times": {"this_property": ["r²SCAN+rVV10 single point with band energies, 6 runs (9 atoms, 48 k-points): from 5 s (bands at 320 k-points) to 20 s (bands at 298 k-points) on 16 vCPUs, summing to 56 s.", "BoltzTraP2, band interpolation and Boltzmann transport (9 atoms, 4 bands, 685 irreducible k-points): 26 s on 4 vCPUs (Intel Xeon).", "Together these used 17 vCPU-minutes."]}}